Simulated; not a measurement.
{"formula": "Sr7Hf(BO3)6", "space_group": "R-3", "property": "refractive index and optical absorption", "method": {"name": "r²SCAN by independent particles, moved to HSE06's gap, without excitons, local fields, phonons or spin–orbit coupling", "program": "dft", "known_error": "In our tests on 54 crystals with direct gaps over 1.2 eV, it missed the refractive index measured below the gap by 3% on average, while Abbe numbers were about a quarter too high, and absorption near the edge was often only half the measured."}, "notes": ["The onsets share the error of HSE06's gap. In our tests on 19 crystals other than halides to which it gave over 6 eV, HSE06 missed the measured gap, mostly an edge of absorption, by 0.65 eV on average, and was usually too narrow.", "The remaining notes are on the crystal's structure and ground state.", "The gap in r²SCAN is typically 20 to 30% too narrow, by our tests."], "values": {"refractive_index_at_long_wavelengths": 1.7, "electronic_permittivity": 2.9, "refractive_index_at_589_nm": 1.72, "birefringence_at_long_wavelengths": 0.007, "birefringence_at_589_nm": 0.008, "abbe_number": 60, "onset_of_direct_absorption_at_1_per_μm_eV": 6.58, "onset_above_band_gap_eV": 0.45, "onset_of_direct_absorption_at_10_per_μm_eV": 6.76, "direct_absorption_at_589_nm_per_μm": 0, "efficiency_of_an_ideal_solar_cell_0.5_μm_thick_by_direct_absorption_percent": 0.0}, "structure": {"cell": {"a": 12.497, "c": 9.411}, "sites": [["Sr", "3a", 0, 0, 0], ["Sr", "18f", 0.0406, 0.4629, 0.3161], ["Hf", "3b", 0, 0, 0.5], ["B", "18f", 0.0554, 0.1989, 0.2429], ["O", "18f", 0.0066, 0.7428, 0.7992], ["O", "18f", 0.04, 0.1561, 0.3844], ["O", "18f", 0.0475, 0.8668, 0.158]], "relaxed_in": "r²SCAN", "starting_structure": "a calculated one from the Materials Cloud three-dimensional crystals database, as copied in the data set Massive Atomic Diversity"}, "ground_state": {"method": "r²SCAN", "program": "dft", "energy_above_hull_meV_per_atom": 0, "magnetic_order": "none"}, "notes_on_the_results": {"notes": ["Every transition is moved up by 1.12 eV, which makes the least direct gap 6.16 eV, as in HSE06. The band gap in HSE06 is 6.12 eV, and without phonons nothing is absorbed between the two.", "The transition across r²SCAN's least direct gap, at Γ, is forbidden or nearly so: its Kane energy 2|p|²/m is under 0.01 eV. The first transition at that point whose mean Kane energy is 1 eV or more lies 1.17 eV higher.", "Direct absorption that is under 1 per μm, but can still matter in a thick piece, begins at the least direct gap of 6.16 eV.", "Up to 13 eV, the mean ε₂, smoothed, has peaks of 0.63 at 6.9 eV, 2.4 at 8.6 eV and 3.8 at 9.9 eV."]}, "run_times": {"this_property": ["HSE06 single point with band energies (32 atoms, 3×3×3 k-mesh, bands at 1 k-point): 88 s on 16 vCPUs (AMD EPYC).", "r²SCAN single point with independent-particle optics, 2 runs (32 atoms, 54 k-points): 13 s (1 k-point for the optics, 99 empty bands) and 15 min (133 empty bands) on 16 vCPUs (AMD EPYC).", "Together these used 4.5 vCPU-hours."]}}